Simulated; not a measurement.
{"material": "amorphous SiO₂/largely crystalline HfO₂ with an oxide layer of 50% Ca and 50% Ga", "family": "dipole layers between amorphous silica and largely crystalline hafnia", "design": {"dopant": "Ca", "codopant": "Ga", "share": 50}, "added_cations_1e14_per_cm2": {"Ca": 3.63, "Ga": 3.63}, "method": "Learned potentials made this structure. NEP89 quenched the two films, and PET-MAD relaxed them, and then, with every mass set to 25 u, melted the middle of the stack at 5000 K, held it at 3200 K for 4.5 ps, cooled it to 1400 K in 9 ps and then to 100 K, and relaxed it. r²SCAN at 500 eV (PAW, Γ point, dipole correction) then relaxed it for up to 12 steps, towards 0.12 eV/Å. Atoms tagged 0 stayed where the potentials put them, and those tagged 2 moved as one body. The undoped stacks' and crystalline oxides' values were calculated beforehand in the DFT code, with the same PAW files. A threshold shift is the vacuum step of a blank, which is the same stack with a layer of HfO₂, less this stack's.", "check_against_measurements": "This method missed its check: for six elements, differences between mean shifts were 0.32 V off, where 0.25 was allowed and predicting no change gives 0.44. That supports a large change's direction, and not its size. The other quantities are unchecked. No measured shift was compared for Ca. No measured shift was compared for Ga.", "limits": "There is no silicon channel, gate metal or fixed charge, and the layer was put at the interface by hand. The potentials have no explicit long-range electrostatics. PET-MAD's energies favour large dipoles more than r²SCAN's do, so it probably exaggerates differences between layers. The slab's free faces can set its gap. The melt's height is fixed by an assumed volume for each oxide, which the added thickness mostly repeats.", "note": "This is one small glass. Its step scatters from glass to glass by 0.6 to 1.2 V, depending on the layer, so only the mean of many is a prediction. A state's shares are as the DFT code divides it among the atoms, and another division would give other shares.", "zero_of_the_shifts": "The blank only adds HfO₂ to HfO₂, which should shift nothing, yet its vacuum step lies 0.26 ± 0.05 V from that of the stack with no layer, for an unknown cause. So the zero of these shifts is unsure by about that much, and those from the blank were mostly more negative than the measured ones.", "threshold_shift_of_all_cells_V": {"mean": -0.454, "standard_error": 0.081, "cells": 127, "mean_from_the_stack_with_no_layer": -0.193}, "r2SCAN": {"vacuum_step_hafnia_less_silica_eV": -0.794, "slab_gap_eV": 4.361, "highest_filled_state_shares": {"O": 0.94, "Si": 0.01, "Hf": 0.05, "Ga": 0.0, "Ca": 0.0}, "lowest_empty_state_shares": {"O": 0.55, "Si": 0.03, "Hf": 0.18, "Ga": 0.19, "Ca": 0.05}, "threshold_shift_V": -1.047, "largest_force_left_eV_per_angstrom": 0.402, "dopants": {"Ca": {"effective_coordination_number": 5.4, "oxygen_bond_angstrom": 2.402, "share_of_its_oxygens_on_Si": 0.45, "share_of_its_oxygens_on_Hf": 0.6}, "Ga": {"effective_coordination_number": 3.98, "oxygen_bond_angstrom": 1.873, "share_of_its_oxygens_on_Si": 0.5, "share_of_its_oxygens_on_Hf": 0.5}}, "Si_O_Si_bridges": 43, "oxygens_on_one_Si": 10, "O_O_bonds": 0}, "structure_from_the_learned_potentials": {"cell_angstrom": [10.5, 10.5, 29.0], "elements": "O Si O Si O O Si Si O Si O Si O O O O Si O O O O Si Si O O O Si O O O O O Si O O O O Si O O O O Si O O Si Si Si O O O Si O O Si O O O O O O Si Si O O O O O Si Si Si Si O Hf O O Hf O O O Hf Hf O O O Hf O Hf O Hf O O Hf O O O O Hf O O O O O Hf Hf O O Hf Hf O O Hf Hf O Hf O O Hf O O O O O O O O Hf O Hf O Hf O O O O O O Hf O O O Hf Hf Hf Ga O O Ca O O O Ca Ga O Ga Ca O Ga O Ca O O", "tags": "001110000111110001010111100110010101011101101011111100110110000000000011112222222112121111212222121111112121222222222121111222211122121211112111111111111111111111", "positions_angstrom": [[10.264, 2.8, 5.698], [2.263, 7.018, 7.242], [8.884, 1.309, 15.132], [8.44, 3.224, 12.745], [1.994, 5.523, 10.882], [3.798, 2.827, 8.487], [10.419, 5.594, 7.738], [8.931, 3.667, 6.207], [3.517, 6.931, 6.239], [7.9, 2.537, 15.478], [7.204, 0.412, 10.444], [4.605, 2.593, 9.891], [8.45, 4.541, 11.831], [3.552, 7.583, 11.264], [2.628, 7.058, 8.823], [5.298, 7.05, 8.063], [6.586, 6.3, 8.655], [9.705, 9.204, 13.762], [7.691, 7.498, 8.72], [9.027, 6.79, 10.85], [1.378, 5.684, 7.059], [0.76, 1.708, 12.349], [4.45, 8.502, 12.227], [8.93, 2.364, 10.035], [0.612, 0.317, 11.337], [4.754, 1.205, 6.546], [3.985, 2.627, 6.883], [6.228, 2.793, 9.708], [1.466, 1.121, 13.683], [5.816, 10.239, 8.516], [1.142, 0.468, 6.328], [3.698, 10.472, 15.391], [9.658, 3.0, 8.768], [4.54, 1.014, 10.396], [2.437, 2.69, 6.334], [4.206, 1.986, 13.739], [10.167, 6.987, 8.514], [7.753, 5.972, 11.486], [4.161, 4.974, 15.582], [7.304, 2.273, 12.085], [7.506, 3.908, 5.42], [1.218, 8.267, 10.817], [5.709, 10.388, 10.131], [3.308, 9.922, 7.638], [9.843, 2.409, 12.712], [5.055, 7.336, 6.476], [0.473, 9.633, 10.209], [9.076, 7.64, 9.51], [6.643, 5.786, 10.22], [5.588, 9.131, 11.185], [9.437, 9.168, 9.932], [2.561, 4.143, 11.625], [1.452, 8.335, 6.734], [1.031, 9.946, 8.734], [2.304, 7.053, 10.416], [3.949, 3.654, 10.898], [5.306, 8.948, 6.252], [1.555, 2.85, 11.485], [4.938, 7.659, 13.482], [5.923, 6.235, 5.61], [10.247, 4.506, 8.92], [1.723, 9.815, 7.313], [6.281, 4.722, 6.182], [6.855, 5.044, 7.671], [4.933, 3.802, 6.254], [8.547, 2.899, 7.589], [9.44, 5.187, 6.516], [0.447, 2.175, 8.183], [0.943, 2.064, 6.613], [4.836, 10.209, 7.211], [4.381, 0.406, 13.94], [7.415, 2.013, 10.513], [9.597, 3.045, 18.999], [9.479, 9.983, 15.516], [0.552, 6.436, 23.516], [0.547, 8.877, 23.578], [9.301, 2.49, 23.155], [2.297, 6.485, 21.558], [4.047, 6.434, 23.515], [2.298, 1.237, 21.574], [2.298, 7.731, 23.147], [3.742, 4.113, 17.834], [2.165, 8.114, 17.732], [9.298, 9.21, 21.765], [5.864, 4.918, 18.039], [5.8, 2.489, 23.155], [4.046, 0.038, 19.972], [5.808, 0.892, 19.35], [2.819, 4.498, 13.161], [2.181, 6.655, 19.379], [5.795, 6.489, 21.557], [0.134, 5.426, 15.603], [0.551, 5.072, 22.039], [2.298, 3.955, 21.758], [7.549, 8.878, 23.58], [0.549, 3.634, 23.574], [7.536, 10.442, 19.988], [9.298, 7.733, 23.148], [7.231, 2.26, 19.085], [5.624, 10.298, 17.619], [0.968, 10.24, 15.954], [2.342, 7.426, 14.679], [2.488, 0.237, 17.849], [9.276, 6.776, 19.505], [4.049, 10.324, 22.056], [9.163, 5.624, 17.934], [9.301, 6.485, 21.561], [1.172, 6.858, 16.153], [7.55, 10.325, 22.058], [5.8, 3.96, 21.76], [7.55, 1.192, 23.533], [2.299, 2.487, 23.156], [0.549, 10.324, 22.056], [9.302, 3.955, 21.756], [7.552, 5.072, 22.037], [0.552, 1.19, 23.532], [4.047, 8.876, 23.576], [9.116, 1.206, 19.423], [4.05, 1.19, 23.531], [10.145, 8.174, 16.667], [3.843, 5.275, 19.714], [7.438, 7.509, 18.759], [0.628, 0.37, 19.795], [5.8, 9.214, 21.768], [7.552, 3.634, 23.57], [5.799, 1.241, 21.574], [5.798, 7.732, 23.147], [2.201, 5.601, 17.597], [0.695, 9.593, 18.053], [6.52, 1.889, 16.021], [4.048, 5.071, 22.039], [2.298, 9.21, 21.765], [7.594, 5.294, 20.018], [9.3, 1.236, 21.575], [4.797, 7.732, 16.341], [7.547, 6.437, 23.51], [2.651, 2.818, 16.053], [2.569, 1.466, 19.442], [0.572, 5.54, 19.924], [0.341, 8.064, 19.419], [4.048, 3.633, 23.572], [7.844, 4.015, 18.399], [4.03, 9.004, 17.562], [5.834, 6.463, 19.373], [4.106, 6.776, 14.899], [2.076, 3.172, 18.637], [7.859, 3.541, 14.203], [0.336, 3.971, 17.295], [7.282, 6.763, 12.748], [4.303, 7.797, 19.154], [9.464, 0.131, 17.762], [7.506, 8.895, 13.088], [6.395, 0.056, 15.902], [7.616, 9.178, 15.728], [2.22, 1.051, 15.717], [1.42, 9.26, 13.393], [4.43, 2.383, 18.807], [3.543, 3.539, 14.521], [8.502, 3.505, 16.609], [8.084, 7.049, 16.434], [5.916, 10.402, 14.074], [3.679, 9.874, 12.791]]}, "structure_after_r2SCAN": {"cell_angstrom": [10.5, 10.5, 29.0], "elements": "O Si O Si O O Si Si O Si O Si O O O O Si O O O O Si Si O O O Si O O O O O Si O O O O Si O O O O Si O O Si Si Si O O O Si O O Si O O O O O O Si Si O O O O O Si Si Si Si O Hf O O Hf O O O Hf Hf O O O Hf O Hf O Hf O O Hf O O O O Hf O O O O O Hf Hf O O Hf Hf O O Hf Hf O Hf O O Hf O O O O O O O O Hf O Hf O Hf O O O O O O Hf O O O Hf Hf Hf Ga O O Ca O O O Ca Ga O Ga Ca O Ga O Ca O O", "tags": "001110000111110001010111100110010101011101101011111100110110000000000011112222222112121111212222121111112121222222222121111222211122121211112111111111111111111111", "positions_angstrom": [[10.264, 2.8, 5.698], [2.263, 7.018, 7.242], [8.762, 1.28, 14.839], [8.475, 3.281, 12.623], [1.89, 5.508, 10.77], [3.798, 2.827, 8.487], [10.419, 5.594, 7.738], [8.931, 3.667, 6.207], [3.517, 6.931, 6.239], [7.85, 2.532, 15.266], [7.16, 0.401, 10.472], [4.599, 2.615, 9.888], [8.531, 4.553, 11.646], [3.482, 7.523, 11.256], [2.628, 7.058, 8.823], [5.298, 7.05, 8.063], [6.586, 6.3, 8.655], [9.527, 9.083, 13.582], [7.691, 7.498, 8.72], [8.94, 6.967, 10.924], [1.378, 5.684, 7.059], [0.741, 1.745, 12.192], [4.333, 8.532, 12.149], [8.923, 2.31, 10.002], [0.546, 0.335, 11.265], [4.754, 1.205, 6.546], [3.985, 2.627, 6.883], [6.223, 2.788, 9.689], [1.439, 1.165, 13.517], [5.816, 10.239, 8.516], [1.142, 0.468, 6.328], [3.504, 10.573, 15.179], [9.658, 3.0, 8.768], [4.515, 1.039, 10.391], [2.437, 2.69, 6.334], [4.088, 2.064, 13.511], [10.167, 6.987, 8.514], [7.769, 5.982, 11.51], [4.052, 5.034, 15.418], [7.315, 2.313, 12.046], [7.506, 3.908, 5.42], [1.148, 8.265, 10.783], [5.668, 10.403, 10.119], [3.308, 9.922, 7.638], [9.873, 2.489, 12.604], [5.055, 7.336, 6.476], [0.426, 9.637, 10.17], [9.07, 7.668, 9.495], [6.635, 5.853, 10.258], [5.498, 9.113, 11.112], [9.401, 9.217, 9.827], [2.506, 4.159, 11.507], [1.452, 8.335, 6.734], [1.031, 9.946, 8.734], [2.23, 7.044, 10.389], [3.948, 3.718, 10.854], [5.306, 8.948, 6.252], [1.554, 2.834, 11.296], [4.95, 7.715, 13.371], [5.923, 6.235, 5.61], [10.247, 4.506, 8.92], [1.723, 9.815, 7.313], [6.281, 4.722, 6.182], [6.855, 5.044, 7.671], [4.933, 3.802, 6.254], [8.547, 2.899, 7.589], [9.44, 5.187, 6.516], [0.447, 2.175, 8.183], [0.943, 2.064, 6.613], [4.836, 10.209, 7.211], [4.207, 0.483, 13.748], [7.404, 1.996, 10.488], [9.366, 3.18, 18.798], [9.251, 9.907, 15.328], [0.331, 6.549, 23.22], [0.326, 8.991, 23.282], [9.08, 2.603, 22.859], [2.077, 6.598, 21.261], [3.826, 6.548, 23.218], [2.078, 1.351, 21.277], [2.077, 7.844, 22.85], [3.581, 4.221, 17.642], [1.97, 8.204, 17.492], [9.077, 9.323, 21.468], [5.644, 5.014, 17.803], [5.58, 2.603, 22.859], [3.844, 0.116, 19.666], [5.617, 1.008, 19.081], [2.673, 4.538, 13.041], [1.94, 6.764, 19.137], [5.574, 6.602, 21.261], [-0.0, 5.564, 15.278], [0.33, 5.186, 21.743], [2.078, 4.069, 21.462], [7.329, 8.991, 23.283], [0.328, 3.748, 23.278], [7.333, 10.585, 19.708], [9.078, 7.847, 22.852], [7.018, 2.359, 18.728], [5.448, 10.402, 17.363], [0.781, 10.274, 15.683], [2.292, 7.483, 14.427], [2.27, 0.298, 17.619], [8.983, 6.916, 19.168], [3.828, 10.438, 21.759], [8.826, 5.785, 17.551], [9.081, 6.599, 21.264], [1.125, 6.947, 15.913], [7.329, 10.439, 21.762], [5.58, 4.074, 21.464], [7.329, 1.306, 23.236], [2.078, 2.601, 22.86], [0.328, 10.438, 21.76], [9.082, 4.069, 21.46], [7.331, 5.185, 21.741], [0.331, 1.304, 23.236], [3.826, 8.989, 23.28], [8.903, 1.321, 19.131], [3.829, 1.303, 23.235], [10.032, 8.172, 16.364], [3.629, 5.365, 19.47], [7.189, 7.765, 18.864], [0.408, 0.477, 19.51], [5.579, 9.327, 21.472], [7.332, 3.748, 23.274], [5.579, 1.355, 21.277], [5.577, 7.845, 22.85], [2.025, 5.692, 17.338], [0.492, 9.674, 17.802], [6.43, 1.93, 15.747], [3.828, 5.185, 21.743], [2.077, 9.324, 21.469], [7.404, 5.374, 19.716], [9.079, 1.35, 21.278], [4.549, 7.846, 16.231], [7.326, 6.551, 23.214], [2.466, 2.88, 15.829], [2.358, 1.56, 19.174], [0.35, 5.624, 19.598], [0.119, 8.153, 19.153], [3.827, 3.746, 23.276], [7.593, 4.142, 18.09], [3.817, 9.154, 17.443], [5.626, 6.615, 19.128], [4.05, 6.847, 14.785], [1.879, 3.28, 18.427], [7.89, 3.676, 14.067], [0.161, 4.138, 17.216], [7.406, 6.549, 12.965], [4.048, 7.899, 18.992], [9.252, 0.181, 17.479], [7.281, 8.828, 13.028], [6.241, 0.082, 15.669], [7.394, 9.156, 15.416], [1.983, 1.139, 15.42], [1.263, 9.287, 13.288], [4.224, 2.478, 18.542], [3.43, 3.583, 14.374], [8.458, 3.492, 16.397], [8.473, 6.373, 15.179], [5.733, 10.462, 13.849], [3.517, 9.89, 12.626]]}, "run_times": ["melt and quench of 2 cells with the learned potential PET-MAD, 64 runs (162 atoms): 1,924 to 5,153 s each on 4 vCPUs (AMD EPYC, Intel Xeon).", "r²SCAN relaxation, 127 runs (162 atoms): 104 to 951 s each on 16 vCPUs (AMD EPYC, Intel Xeon).", "HSE06 single point, 4 runs (162 atoms): 453 to 1,264 s each on 16 vCPUs (AMD EPYC, Intel Xeon)."]}